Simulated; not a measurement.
{"formula": "TiS3", "space_group": "P2_1/m", "property": "the optical frequencies, with the atoms that move in each", "method": {"name": "lattice dynamics at Γ, starting from the crystal as relaxed in LDA", "program": "our DFT code", "run_in": "LDA", "as_run": ["Our DFT code calculated the vibrations at Γ by perturbation theory in LDA, for the relaxed crystal."], "in_general": "The harmonic frequencies at the zone centre of the primitive cell are calculated in the ground state's own method and magnetic order, for a metal or an insulator. They leave out the longitudinal shift, anharmonicity and the rest of the zone, so they can't show that a crystal is stable. Against 15 or more crystals' measurements, r²SCAN's and HSE06's highest frequency was typically 2 or 3% off, more if soft. Our DFT code gives the force constants, or VASP the forces on displaced atoms, from which our own scripts take them. The scripts impose the crystal's symmetry and the acoustic sum rule, and find the modes."}, "notes": ["Our DFT code calculated the vibrations at Γ by perturbation theory in LDA, for the relaxed crystal."], "structure": {"cell": {"a": 4.838, "b": 3.333, "c": 8.598, "beta": 97.23}, "sites": [["Ti", "2e", 0.2153, 0.25, 0.3441], ["S", "2e", 0.0371, 0.25, 0.8257], ["S", "2e", 0.6156, 0.25, 0.8302], ["S", "2e", 0.7379, 0.25, 0.4481]], "relaxed_in": "LDA", "starting_structure": "a measured one from the Crystallography Open Database"}, "values": {"lowest_optical_vibration_at_Γ_in_cm⁻¹": 75, "highest_vibration_at_Γ_without_the_longitudinal_shift_in_cm⁻¹": 532}, "notes_on_the_results": {"notes": ["Optical vibrations at Γ in cm⁻¹, each with the element that has the largest share of its kinetic energy: 75 (97% S), 82 (93% S), 91 (100% S), 102 (100% S), 120 (77% S), 134 (62% S), 160 (86% S), 179 (71% S), 211 (99% S), 228 (100% S), 280 (66% Ti), 283 (63% Ti), 293 (89% S), 296 (86% S), 303 (79% S), 333 (52% S), 357 (59% Ti), 365 (55% S), 403 (52% S), 528 (96% S), 532 (95% S).", "Each element's frequency in cm⁻¹, if one of its atoms moved in every primitive cell, all in step, with the other atoms held, as a root mean square over sites and directions: Ti 277 and S 266. That leaves out the forces between an atom and its own copies, the nearest 3.3 Å away, so an atom that moved alone could be far faster. The root mean square of all the frequencies at Γ, with the three acoustic ones as zero, is 269 cm⁻¹."]}, "run_times": {"this_calculation": ["Our DFT code, LDA DFPT Γ-point phonons with their ground state (8 atoms, 640 k-points): 1.9 min on 16 vCPUs (AMD EPYC)."]}}